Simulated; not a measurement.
{"formula": "LaMgCuP2", "space_group": "P3m1", "property": "refractive index and optical absorption", "method": {"name": "r²SCAN by independent particles, moved to HSE06's gap, without excitons, local fields, phonons or spin–orbit coupling", "program": "dft", "known_error": "In our tests on 54 crystals with direct gaps over 1.2 eV, it missed the refractive index measured below the gap by 3% on average, while Abbe numbers were about a quarter too high, and absorption near the edge was often only half the measured."}, "notes": ["r²SCAN misplaces the f levels of La, so the transitions from or to them are unreliable.", "The onsets share the error of HSE06's gap. In our tests on 80 compounds of Cu or Ag, HSE06 missed the measured gap by 0.35 eV on average, and was usually too narrow."], "structure": {"cell": {"a": 4.147, "c": 6.924}, "sites": [["La", "1a", 0, 0, 0], ["Mg", "1b", "1/3", "2/3", 0.4027], ["Cu", "1c", "2/3", "1/3", 0.6588], ["P", "1b", "1/3", "2/3", 0.7597], ["P", "1c", "2/3", "1/3", 0.2787]], "relaxed_in": "r²SCAN", "starting_structure": "a guess, made by putting other elements into another crystal's structure, and relaxing or resizing it with learned potentials"}, "values": {"refractive_index_at_long_wavelengths": 3.35, "electronic_permittivity": 11.2, "refractive_index_at_589_nm": 4.74, "refractive_index_at_589_nm_by_polarisation": {"across c": 4.51, "along c": 5.18}, "birefringence_at_long_wavelengths": 0.047, "birefringence_at_589_nm": 0.665, "abbe_number": null, "onset_of_direct_absorption_at_1_per_μm_eV": 1.83, "onset_above_band_gap_eV": 0.79, "onset_of_direct_absorption_at_10_per_μm_eV": 2.04, "direct_absorption_at_589_nm_per_μm": 18, "efficiency_of_an_ideal_solar_cell_0.5_μm_thick_by_direct_absorption_percent": 12.5}, "ground_state": {"method": "r²SCAN", "program": "dft", "energy_above_hull_meV_per_atom": 0, "magnetic_order": "none"}, "notes_on_the_results": {"notes": ["Every transition is moved up by 0.40 eV, which makes the least direct gap 1.82 eV, as in HSE06. The band gap in HSE06 is 1.04 eV, and without phonons nothing is absorbed between the two.", "The transition across r²SCAN's least direct gap, at L, is weak: its Kane energy 2|p|²/m is 0.66 eV, as a mean over polarisations (0.99 across c and 0.00 along c). The first transition at that point whose mean Kane energy is 1 eV or more lies 0.25 eV higher.", "The polarisations' onsets lie close together: their spread, from where one reaches 1 per μm to where all do, is 0.05 eV.", "Up to 9 eV, the mean ε₂, smoothed, has peaks of 15 at 2.5 eV and 13 at 3.5 eV.", "Light of 589 nm lies above the direct gap, so the index there is the real part of a complex one, which we haven't tested and which can change fast with the wavelength. The mean index doesn't rise from 656 nm to 486, where it is 4.39 and 3.88, so it has no Abbe number.", "Sunlight (AM1.5G) offers 46.2 mA/cm² above the band gap of 1.04 eV, of which a film 500 nm thick on a mirror, with no reflection at its front, absorbs 18.8 by direct transitions. With only the radiative loss of a perfect absorber with that gap, a film's efficiency would be 12.5%. With so indirect a gap a real film also absorbs with a phonon's help, as silicon does, and could be far more efficient.", "The remaining notes are on the crystal's structure and ground state.", "At its size, the gap in r²SCAN is typically 20 to 40% too narrow, by our tests, and can be under half the real one."]}, "run_times": {"this_property": ["HSE06 single point with band energies (5 atoms, 196 k-points, bands at 2 k-points): 21 s on 16 vCPUs (AMD EPYC).", "r²SCAN single point with independent-particle optics, 2 runs (5 atoms, 375 k-points): 11 s (1 k-point for the optics, 20 empty bands) and 5.2 min (33 empty bands) on 4 vCPUs (AMD EPYC).", "Together these used 27 vCPU-minutes."]}}